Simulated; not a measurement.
{"formula": "Rb2KLaCl6", "space_group": "P2_1/c", "property": "Bader charges", "method": {"name": "r²SCAN+rVV10, with Bader's analysis of the density", "program": "our DFT code", "known_error": "In our tests on over 100 crystals, our DFT code's and VASP's mean charges of an element differed by 0.01 e in the median, and by about 0.3 e at most, in perchlorates, where our DFT code's match a calculation with all the electrons."}, "notes": ["A Bader charge is not an oxidation state: in a salt it's usually smaller, and in an alloy it also counts how the atoms share the space.", "Our own script averages the atoms' charges, and gives any maximum of the density on a bond between two like atoms of a non-metal or metalloid to those atoms.", "The remaining notes are on the crystal's structure and ground state.", "The gap of a halide in r²SCAN+rVV10 is typically 25 to 35% too narrow, by our tests."], "values": {"mean_charges_e": {"Rb": 0.87, "K": 0.86, "La": 2.11, "Cl": -0.79}, "mean_basin_volumes_Å3": {"Rb": 29.1, "K": 20.8, "La": 20.6, "Cl": 38.2}}, "structure": {"cell": {"a": 7.554, "b": 8.161, "c": 13.017, "beta": 123.31}, "sites": [["Rb", "4e", 0.2147, 0.0786, 0.7457], ["K", "2a", 0, 0, 0], ["La", "2d", 0.5, 0, 0.5], ["Cl", "4e", 0.1465, 0.1813, 0.4466], ["Cl", "4e", 0.2587, 0.7133, 0.4332], ["Cl", "4e", 0.3834, 0.0483, 0.2594]], "relaxed_in": "r²SCAN+rVV10", "starting_structure": "a calculated one from the Alexandria database"}, "ground_state": {"method": "r²SCAN+rVV10", "program": "our DFT code", "energy_above_hull_meV_per_atom": 45, "magnetic_order": "none"}, "run_times": {"this_property": ["Our DFT code, r²SCAN+rVV10 single point with Bader charges (20 atoms, 60 k-points): 20 s on 16 vCPUs (Intel Xeon)."]}}